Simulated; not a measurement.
{"property": "how strain changes a hop's barrier", "host": "diamond", "formula": "C", "defect": "an interstitial Ge", "symbol": "Ge_i", "method": "Plane-wave PAW DFT, in a supercell of 256 sites with one k-point away from Γ, Gaussian smearing of 0.01 eV and no symmetry, at 0 K and without vibrations, dispersion or spin–orbit coupling. The starts are the lowest form and the highest saddle of the lowest path for long-range travel that a search with elastic bands had found in r²SCAN, without strain and with an older build. r²SCAN relaxed the atoms to 0.005 eV/Å without strain, and to 0.01 at each strain of the series. The saddle, to twice those forces, came from a minimum-mode search that tested its curvature and order once but not its ends, and was mostly followed by relaxations across that mode and our own Newton steps along it. HSE06 and PBEsol each moved the atoms again, without strain. Each method has its own lattice and elastic constants, and its cutoff's middle is 450 eV in r²SCAN, 390 eV in HSE06 and 390 eV in PBEsol. Each relaxed cell was searched for lower electronic states, with an open shell's net spin held. A strained one starts from the unstrained structure and magnetic order, so another form may come lower under strain. Dipoles come from the stress less the perfect supercell's, averaged over the defect's own symmetry.", "known_error": "This kind missed its check against measurements. The main methods missed five measured migration volumes, all small, by 93% of their mean size on average. Only one was in a host with a gap, germanium, where r²SCAN has the right sign but over twice the size. No saddle's anisotropy was checked. A migration volume can depend on the supercell's size, mostly in oxides and Ge. In r²SCAN a larger supercell changed 13 of 77 migration volumes by over 10% and 0.5 Å³, with a median of 19% among those. Ten of them were among the 32 in oxides, and two among the five in Ge.", "definitions": "Strain and stress are positive in tension. The conventional cell's a lies along x and its b in the plane of x and y, and tensors are listed as xx, yy, zz, yz, xz and xy. The elastic dipole is minus the formation energy's slope in the strain, with the atoms' chemical potentials fixed. The relaxation volume is that energy's slope in the pressure, where 1 Å³ is 6.24 meV/GPa. It's the crystal's change of volume at a fixed number of sites. An atom's listed neighbours are only its nearest, and may leave out bonds that are over about a tenth longer. The barrier is the saddle's energy over the lowest form's, which needn't lie beside it, and leaves out the defect's formation. The migration dipole is the saddle's less the mean over the lowest form's orientations, and a positive migration volume means that pressure raises the barrier. Under biaxial strain the crystal is a film on the named plane with a free face, and under uniaxial stress a bar along the named direction with free sides, both by linear elasticity. Slopes are for the printed orientation under each equivalent plane or direction. The series takes at each sign the one that lowers the energy most, as if the defect could turn, and does so for the form and the saddle separately, so it gives the easiest copy of this hop, which needn't be enough for long-range travel. The barrier's slopes hold only while a strain splits the lowest form's orientations by less than kT.", "notes": ["In its lowest form the added Ge has taken a site of C, and the lattice nearby has made room for the C that it ousted.", "By the search, a change of spin on the way could lower the barrier.", "This charge needn't be the stable one at a given Fermi level."], "host_crystal": {"space_group": "Fd-3m", "a_b_c_Å": {"r²SCAN": [3.56, 3.56, 3.56], "HSE06": [3.545, 3.545, 3.545], "PBEsol": [3.554, 3.554, 3.554]}, "volume_per_atom_Å3": {"r²SCAN": 5.64, "HSE06": 5.57, "PBEsol": 5.61}, "bulk_modulus_GPa": {"r²SCAN": 451, "HSE06": 471, "PBEsol": 451}, "elastic_constants_in_r²SCAN_GPa": {"C11": 1113, "C12": 120, "C44": 588}, "band_gap_eV": {"r²SCAN": 4.36, "HSE06": 5.33, "PBEsol": 4.03}, "gap_under_pressure_meV_per_GPa": {"r²SCAN": 5.1, "HSE06": 5.3, "PBEsol": 5.0}}, "lowest_form": {"charge": 0, "net_spin_μB": 2, "structure_in_r²SCAN": {"point_group_within_0.04_Å": "m", "in_words": "One Ge has 4 C at 1.78 to 1.81 Å, and lies on a site of C, which in the perfect crystal has 4 neighbours at a mean 1.54 Å. One C has 3 C at 1.31 to 1.39 Å, and lies 0.68 Å from a site of C, which in the perfect crystal has 4 neighbours at a mean 1.54 Å. One C has 3 C at 1.31 to 1.42 Å, and lies 0.63 Å from a site of C, which in the perfect crystal has 4 neighbours at a mean 1.54 Å. The host's other largest moves are C by 0.42 Å. The largest moments, in μB, are 0.52 on C, 0.49 on C and 0.12 on C.", "nearest_atoms_Å": ["Ge -0.02 -1.13 -1.13", "C 0.65 0.64 0.64", "C -0.64 0.48 0.48", "C 1.10 1.56 1.56", "C 1.27 -0.23 -0.23", "C -1.13 1.49 -0.39", "C -1.13 -0.39 1.49", "C -1.06 -0.17 -2.22", "C -1.06 -2.22 -0.17", "C 0.99 -2.19 -2.19"]}, "Bader_charges_and_volumes_in_r²SCAN": "Ge +1.66 e and 7.4 Å³; C -0.06 e and 5.4 Å³; C -0.16 e and 5.6 Å³", "elastic_dipole_eV": {"r²SCAN": [92.0, 45.3, 45.3, -2.2, 4.8, 4.8], "HSE06": [92.7, 46.5, 46.5, -2.1, 4.9, 4.9], "PBEsol": [88.3, 44.5, 44.5, -2.4, 5.3, 5.3]}, "relaxation_volume_Å3": {"r²SCAN": 21.6, "HSE06": 21.1, "PBEsol": 21.0}}, "saddle": {"charge": 0, "net_spin_μB": 2, "structure_in_r²SCAN": {"point_group_within_0.04_Å": "1", "in_words": "One Ge has 5 C at 1.81 to 2.00 Å, and lies 0.62 Å from a site of C, which in the perfect crystal has 4 neighbours at a mean 1.54 Å. One C has 3 C at 1.33 to 1.46 Å, and lies 0.48 Å from a site of C, which in the perfect crystal has 4 neighbours at a mean 1.54 Å. One C lies between the sites, with 3 C at 1.33 to 1.41 Å and 1 Ge at 1.86 Å. A site of C, which in the perfect crystal has 4 neighbours at a mean 1.54 Å, is empty, with 1 Ge at 1.13 Å and 3 C at 1.61 to 1.65 Å from its middle. In all, the count of empty sites is 1, and that of guests and atoms off their own sites 5. The host's other largest moves are C by 0.32 Å and C by 0.31 Å. The largest moments, in μB, are 0.45 on C, 0.40 on C and 0.15 on C.", "nearest_atoms_Å": ["C 0.23 -0.70 1.81", "C -0.14 -0.83 0.54", "C -0.81 0.06 -0.32", "C -0.57 0.12 -1.67", "Ge 1.11 0.45 0.05", "C -0.88 -1.99 0.30", "C -0.76 0.09 2.47", "C 1.08 -1.74 2.36", "C -1.87 -1.00 -0.31", "C -0.84 1.69 0.55", "C 1.21 1.78 -1.34", "C 2.06 1.03 1.49", "C 2.08 -0.96 -0.59"]}, "Bader_charges_and_volumes_in_r²SCAN": "Ge +1.81 e and 6.8 Å³; C -0.08 e and 5.8 Å³; C -0.32 e and 5.4 Å³", "elastic_dipole_eV": {"r²SCAN": [68.3, 36.0, 88.3, 18.3, -18.2, 17.0], "HSE06": [67.3, 39.6, 88.8, 18.5, -17.0, 19.6], "PBEsol": [65.2, 37.0, 84.8, 17.6, -15.9, 17.4]}, "relaxation_volume_Å3": {"r²SCAN": 22.8, "HSE06": 22.2, "PBEsol": 22.1}}, "hop": {"largest_moves_between_its_ends": "C by (0.4, 0.8, 0.3) Å", "barrier_eV": {"r²SCAN": 7.86, "HSE06": 7.97, "PBEsol": 7.27}, "migration_dipole_eV": {"r²SCAN": [7.4, -24.8, 27.4, 18.3, -18.2, 17.0], "HSE06": [5.4, -22.3, 26.9, 18.5, -17.0, 19.6], "PBEsol": [6.1, -22.1, 25.8, 17.6, -15.9, 17.4]}, "migration_volume_Å3": {"r²SCAN": 1.2, "HSE06": 1.1, "PBEsol": 1.2}, "slopes_of_the_barrier": {"meV_per_%_of_biaxial_strain": {"(0 0 1)": {"r²SCAN": 233, "HSE06": 234, "PBEsol": 227}, "(0 1 0)": {"r²SCAN": -401, "HSE06": -376, "PBEsol": -377}, "(1 0 0)": {"r²SCAN": -10, "HSE06": -33, "PBEsol": -20}}, "meV_per_%_of_strain_under_uniaxial_stress": {"[1 1 0]": {"r²SCAN": -57, "HSE06": -83, "PBEsol": -63}, "[1 -1 0]": {"r²SCAN": 287, "HSE06": 314, "PBEsol": 288}, "[1 0 -1]": {"r²SCAN": -383, "HSE06": -358, "PBEsol": -347}, "[0 1 1]": {"r²SCAN": -191, "HSE06": -204, "PBEsol": -189}, "[1 0 1]": {"r²SCAN": -13, "HSE06": -15, "PBEsol": -25}, "[0 1 -1]": {"r²SCAN": 181, "HSE06": 170, "PBEsol": 168}}}, "classical_rates_with_an_assumed_prefactor_of_1e13_per_s": {"at_400_°C": {"log10_of_hops_per_s": {"r²SCAN": -45.9, "HSE06": -46.7, "PBEsol": -41.4}, "factor_at_1_GPa_of_pressure": {"r²SCAN": 0.88, "HSE06": 0.89, "PBEsol": 0.88}, "range_of_the_methods_in_decades": 5.3}, "at_1000_°C": {"log10_of_hops_per_s": {"r²SCAN": -18.1, "HSE06": -18.6, "PBEsol": -15.8}, "factor_at_1_GPa_of_pressure": {"r²SCAN": 0.94, "HSE06": 0.94, "PBEsol": 0.94}, "range_of_the_methods_in_decades": 2.8}}}, "agreement_of_the_methods": "Each of the defect's volumes and slopes has 3 methods. Of the 12 that aren't close to zero, they agree on every sign, and their range is a median 7% of the largest size.", "series_in_r²SCAN": {"hydrostatic_pressure": {"volume_change_%": [-1.5, 0.0, 1.5], "pressure_GPa": [6.97, 0.0, -6.56], "lowest_form": {"change_in_formation_energy_meV": [925, 0, -901], "mean_distance_from_Ge_to_its_4_nearest_C_Å": [1.79, 1.798, 1.805]}, "saddle": {"change_in_formation_energy_meV": [974, 0, -952], "mean_distance_from_Ge_to_its_5_nearest_C_Å": [1.878, 1.886, 1.894]}, "barrier_eV": [7.91, 7.862, 7.811]}, "biaxial_strain_on_(0 0 1)_unless_another_is_named": {"strain_%": [-2.0, -1.0, 0.0, 1.0, 2.0], "stress_GPa": [-26.07, -12.54, 0.0, 11.62, 22.38], "volume_change_per_unit_strain": 1.78, "lowest_form": {"plane": ["(1 0 0)", "(1 0 0)", null, "(0 0 1)", "(0 0 1)"], "change_in_formation_energy_meV": [1450, 716, 0, -1260, -2488], "mean_distance_from_Ge_to_its_4_nearest_C_Å": [1.781, 1.789, 1.798, 1.807, 1.817]}, "saddle": {"plane": ["(0 0 1)", "(0 0 1)", null, "(0 1 0)", "(0 1 0)"], "change_in_formation_energy_meV": [1718, 856, 0, -1471, -2907], "mean_distance_from_Ge_to_its_5_nearest_C_Å": [1.862, 1.874, 1.886, 1.901, 1.915]}, "barrier_eV": [8.13, 8.001, 7.862, 7.651, 7.443]}, "uniaxial_stress_along_[1 1 0]_unless_another_is_named": {"strain_%": [-1.0, 0.0, 1.0], "stress_GPa": [-12.3, 0.0, 11.54], "volume_change_per_unit_strain": 0.88, "lowest_form": {"direction": ["[0 1 1]", null, "[1 1 0]"], "change_in_formation_energy_meV": [329, 0, -674], "mean_distance_from_Ge_to_its_4_nearest_C_Å": [1.794, 1.798, 1.804]}, "saddle": {"direction": ["[1 -1 0]", null, "[1 0 -1]"], "change_in_formation_energy_meV": [249, 0, -920], "mean_distance_from_Ge_to_its_5_nearest_C_Å": [1.879, 1.886, 1.893]}, "barrier_eV": [7.781, 7.862, 7.617]}}, "run_times": ["r²SCAN relaxation and search for lower states of the perfect supercell, in the DFT code (256 atoms): 114 s on 8 vCPUs (AMD EPYC).", "r²SCAN relaxation and search for lower states, in the DFT code (257 atoms): 1,175 s on 8 vCPUs (Intel Xeon).", "r²SCAN relaxations and searches for lower states under strain of the perfect supercell, in the DFT code, 8 runs (256 atoms): 117 to 241 s each on 8 vCPUs (AMD EPYC).", "r²SCAN relaxations and searches for lower states under strain, in the DFT code (257 atoms): 1,646 s on 8 vCPUs (Intel Xeon).", "r²SCAN saddle search and search for lower states, in the DFT code (257 atoms): 2,365 s on 8 vCPUs (Intel Xeon).", "r²SCAN saddle searches and searches for lower states under strain, in the DFT code (257 atoms): 1,891 s on 8 vCPUs (Intel Xeon).", "HSE06 relaxation and search for lower states of the perfect supercell, in the DFT code (256 atoms): 571 s on 8 vCPUs (AMD EPYC).", "HSE06 relaxation and search for lower states, in the DFT code (257 atoms): 25 s on one H100.", "HSE06 saddle search and search for lower states, in the DFT code (257 atoms): 125 s on one H100.", "PBEsol relaxation and search for lower states of the perfect supercell, in the DFT code (256 atoms): 39 s on 8 vCPUs (AMD EPYC).", "PBEsol relaxation and search for lower states, in the DFT code (257 atoms): 126 s on 8 vCPUs (Intel Xeon).", "PBEsol saddle search and search for lower states, in the DFT code (257 atoms): 223 s on 8 vCPUs (AMD EPYC)."]}